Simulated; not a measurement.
{"formula": "Co8Al", "space_group": "I4/mmm", "property": "relaxed structure and formation energy", "method": {"name": "r²SCAN", "program": "dft", "known_error": "On magnetic metals in our tests, it missed measured formation enthalpies by 0.08 eV per atom and volumes by 2% on average. Its competing phases and elements may have used one too. Put on one zero, their energies agreed within 0.13 meV per atom in nine of ten, but about one magnetic run in fifty ended in another state."}, "notes": ["A learned potential took the relaxation's first steps, and DFT finished it. No distortion of lower symmetry was looked for, except any that an order of spins or orbitals brings, so the crystal may be unstable against one.", "The hull is built from a list of measured and predicted phases of these elements, in the same method. Most of those were relaxed by a learned potential and then loosely by DFT, which in a few left the potential's cell as it was.", "In our tests the cohesive energies of 22 transition metals missed by 0.4 eV per atom on average, and a compound carries its elements' errors in proportion.", "The states at the Fermi level are averaged over about 0.1 eV.", "A label such as Co1 counts that element's sites, in the structure's order.", "The formation energy is relative to ferromagnetic fcc Co (lower in r²SCAN than its usual form) and fcc Al.", "Our list of phases has no other structure of this formula, so none was compared.", "r²SCAN puts the magnetic metals Cr, Fe and Co too low in energy beside many of their compounds, so one that has been made can seem unstable, most of all where that element is among its competing phases. In our tests, the formation energies of CoSb, Co₂P, Zr₂Co, HfCo₂, FeGe, FeSi and Cr₃Si lay about 0.1 to 0.2 eV per atom above measured ones, but those of Pt's alloys with Cr or Fe (CrPt₃, FePt, FePt₃ and Fe₃Pt) lay about as far below.", "r²SCAN can give a metal moments that are too large, or that the real one lacks, and can choose the wrong order."], "values": {"formation_energy_eV_per_atom": -0.07, "energy_above_hull_meV_per_atom": 50, "cohesive_energy_eV_per_atom": 4.67, "band_gap_eV": 0.0, "states_at_fermi_level_per_eV_per_atom": 0.57, "unenhanced_sommerfeld_coefficient_mJ_per_K2_per_mol_of_atoms": 1.35, "density_g_per_cm3": 8.3, "volume_Å3_per_atom": 11.08, "magnetic_order": "ferromagnetic", "kind_of_order_is_decided_in_this_method": true, "net_moment_μB_per_formula_unit": 13.73, "dimensions_of_bonding": 3, "is_polar": false, "nearest_neighbours_Å": {"Co–Co": 2.42, "Co–Al": 2.54}, "neighbours": {"Co1": "10 Co at 2.43 to 2.58 Å and 2 Al at 2.54 Å [cuboctahedron]", "Co2": "11 Co at 2.42 to 2.52 Å and 1 Al at 2.55 Å [cuboctahedron]", "Al": "12 Co (8 at 2.54 and 4 at 2.55 Å) [cuboctahedron]"}, "shortest_distances_of_other_pairs_Å": {"Al–Al": 3.54}, "lowest_mixture_of_other_formulas": [{"formula": "Co", "share_of_atoms": 0.778}, {"formula": "CoAl", "space_group": "Pm-3m", "share_of_atoms": 0.222, "formation_energy_eV_per_atom": -0.537, "structure_is_from": "the Materials Project"}], "energy_above_that_mixture_meV_per_atom": 50}, "structure": {"cell": {"a": 7.509, "c": 3.536}, "sites": [["Co", "8h", 0.3285, 0.3285, 0], ["Co", "8i", 0.3389, 0, 0], ["Al", "2a", 0, 0, 0]], "relaxed_in": "r²SCAN", "before_relaxation": {"source": "a calculated one from the Alexandria database", "space_group": "I4/mmm", "cell": {"a": 7.52, "c": 3.543}, "sites": [["Co", "8h", 0.328, 0.328, 0], ["Co", "8i", 0.3394, 0, 0], ["Al", "2a", 0, 0, 0]]}}, "notes_on_the_results": {"notes": ["The relaxed crystal is itself among the listed phases, one from Alexandria."]}, "run_times": {"relaxation_and_ground_state": ["The learned potential PET-OMat, first guess at the structure, which DFT may not use (9 atoms): 6 s on 4 vCPUs (AMD EPYC).", "r²SCAN single point, 6 runs (9 atoms): from 6 s (81 k-points, spin-polarised) to 29 s (648 k-points, spin-polarised, light settings) on 4 vCPUs, summing to 1.7 min.", "r²SCAN single point, 11 runs (spin-polarised): from 10 s (18 atoms, 324 k-points, light settings) to 40 s (36 atoms, 250 k-points) on 16 vCPUs (AMD EPYC), summing to 4.0 min.", "r²SCAN relaxation, 7 runs (spin-polarised): from 9 s (9 atoms, 375 k-points, 6 steps) to 89 s (18 atoms, 192 k-points, 22 steps) on 16 vCPUs (AMD EPYC), summing to 3.5 min.", "r²SCAN single point with band energies (9 atoms, 1,029 k-points, bands at 229 k-points, spin-polarised): 21 s on 16 vCPUs (AMD EPYC).", "Together these used 2.2 vCPU-hours."]}}